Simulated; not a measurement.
{"formula": "Cs8HI4Br3", "space_group": "R-3m", "property": "Bader charges", "method": {"name": "r²SCAN+rVV10, with Bader's analysis of the density", "program": "our DFT code", "known_error": "In our tests on over 100 crystals, our DFT code's and VASP's mean charges of an element differed by 0.01 e in the median, and by about 0.3 e at most, in perchlorates, where our DFT code's match a calculation with all the electrons."}, "notes": ["A Bader charge is not an oxidation state: in a salt it's usually smaller, and in an alloy it also counts how the atoms share the space.", "Our own script averages the atoms' charges, and gives any maximum of the density on a bond between two like atoms of a non-metal or metalloid to those atoms.", "The values leave out spin–orbit coupling.", "The remaining notes are on the crystal's structure and ground state.", "The gap in r²SCAN+rVV10 is typically 20 to 30% too narrow, by our tests."], "structure": {"cell": {"a": 10.413, "c": 25.588}, "sites": [["Cs", "6c", 0, 0, 0.2562], ["Cs", "18h", 0.1609, 0.8391, 0.0745], ["H", "3a", 0, 0, 0], ["I", "3b", 0, 0, 0.5], ["I", "9d", 0.5, 0, 0.5], ["Br", "9e", 0.5, 0, 0]], "relaxed_in": "r²SCAN+rVV10", "starting_structure": "a calculated one from the Alexandria database"}, "values": {"mean_charges_e": {"Cs": 0.82, "H": -0.79, "I": -0.81, "Br": -0.84}, "mean_basin_volumes_Å3": {"Cs": 42.3, "H": 29.3, "I": 63.0, "Br": 48.4}}, "ground_state": {"method": "r²SCAN+rVV10", "program": "our DFT code", "energy_above_hull_meV_per_atom": 55, "magnetic_order": "none"}, "notes_on_the_results": {"notes": ["The basins leave out 4% of the cell, where the density is under 0.001 electrons per bohr³."]}, "run_times": {"this_property": ["Our DFT code, r²SCAN+rVV10 single point with Bader charges (16 atoms, 4×4×4 k-mesh): 23 s on 16 vCPUs (Intel Xeon)."]}}